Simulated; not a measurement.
{"formula": "MgTi4S8", "space_group": "R-3m", "property": "Bader charges", "method": {"name": "r²SCAN, with Bader's analysis of the density", "program": "our DFT code", "known_error": "In our tests on over 100 crystals, our DFT code's and VASP's mean charges of an element differed by 0.01 e in the median, and by about 0.3 e at most, in perchlorates, where our DFT code's match a calculation with all the electrons."}, "notes": ["Sites are numbered by element in the order of the structure's list, and are given only where an element's atoms differ by 0.05 e or more.", "A Bader charge is not an oxidation state: in a salt it's usually smaller, and in an alloy it also counts how the atoms share the space.", "Our own script averages the atoms' charges, and gives any maximum of the density on a bond between two like atoms of a non-metal or metalloid to those atoms.", "Electrons between the atoms, as in an electride, count as an atom's unless the density has a maximum there.", "The remaining notes are on the crystal's structure and ground state.", "Without a U, r²SCAN can turn an insulating sulfide or selenide with moments into a metal, as r²SCAN did GaV₄S₈ in our tests, though most such metals had no gap in HSE06 either.", "r²SCAN can give a metal moments that are too large, or that the real one lacks, and can choose the wrong order."], "values": {"mean_charges_e": {"Mg": 1.71, "Ti": 1.81, "S": -1.12}, "charges_of_unlike_sites_e": {"S1": -0.99, "S2": -1.16}, "mean_basin_volumes_Å3": {"Mg": 5.3, "Ti": 9.1, "S": 25.5}}, "structure": {"cell": {"a": 7.049, "c": 17.155}, "sites": [["Mg", "3a", 0, 0, 0], ["Ti", "3b", 0, 0, 0.5], ["Ti", "9e", 0.5, 0, 0], ["S", "6c", 0, 0, 0.255], ["S", "18h", 0.1621, 0.8379, 0.5839]], "relaxed_in": "r²SCAN", "starting_structure": "a calculated one from the Alexandria database"}, "ground_state": {"method": "r²SCAN", "program": "our DFT code", "energy_above_hull_meV_per_atom": 28, "magnetic_order": "ferromagnetic"}, "notes_on_the_results": {"notes": ["The remaining notes are on the crystal's structure and ground state.", "Another structure of this formula, one from Alexandria in space group C2/m, lies 27 meV per atom below the crystal."]}, "run_times": {"this_property": ["Our DFT code, r²SCAN single point with Bader charges (13 atoms, 8×8×8 k-mesh, spin-polarised): 38 s on 16 vCPUs (Intel Xeon)."]}}